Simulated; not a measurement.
{"conductor": "HfSi2 (C49)", "space_group": "Cmcm (63)", "shape": "a free-standing wire along [001]", "atoms_in_the_bare_cut's_repeat": "Hf2Si4", "nominal_diameter_nm_at_r²SCAN's_lattice": 0.58, "series": ["The wires of HfSi2 (C49) along [001]"], "about": "The ballistic conductance counts the channels that are open along the current, with the atoms at rest. It's the most that this perfect periodic structure could pass, with ideal contacts, and isn't a resistivity: a real line conducts far less once it's longer than a mean free path, and roughness can scatter its surface's states most.", "method": "Plane-wave PAW DFT in VASP, in r²SCAN, PBEsol, RPBE and PBEsol+SOC, at 450 eV, with the datasets Si and Hf_pv, about 11 Å of vacuum and no dipole correction. The structure is r²SCAN's, and in PBEsol and RPBE it's scaled evenly to that method's own bulk volume, without being relaxed again. PBEsol+SOC adds spin–orbit coupling to PBEsol's converged potential, without further self-consistency. The self-consistent run, which gives the work function, has a Gaussian smearing of 0.06 eV, and k-points that span 60 Å or more. In its fixed potential we took the bands and their slopes at 72 k-points in r²SCAN, on a mesh that is 4 times as fine near the Fermi level. Our own script then continued each level linearly across its cell of that mesh, found the chemical potential at 300 K, and averaged the number of open channels over the electrons' energies. The bulk's values are calculated likewise, along the same direction. The nominal diameter and cross-section are those of a cylinder that holds the conductor's atoms at the bulk's mean volume for an atom. The excess energy is at 0 K, over as much of the bulk crystal as its atoms make. 1 fΩ m² is 10⁻¹⁵ Ω m², and one quantum is 77.5 µS.", "structure_found_by": "Of the round cuts of about this diameter through the crystal, we took the one that breaks the fewest bonds for its girth and keeps near the formula, by a count of bonds and not by DFT. It keeps r²SCAN's bulk lattice along its axis, in the shortest repeat. PBEsol relaxed all its atoms, both as cut and from a shaken start with no symmetry. The shaken one ended no lower, to within 4 meV, so r²SCAN then relaxed the other. Longer repeats and other packings weren't searched, so it needn't be the lowest form, and a real wire might reconstruct or break up. r²SCAN's relaxation has 0.1 eV of smearing, and k-points that span 80 Å or more. With those it also tried a start with parallel moments and one with mixed signs. The cell is 0.025 eV lower with moments, so it was relaxed again with them, and the other methods start from those. Each method's final run also started from larger moments, whose state is taken, with no further relaxation, if it's over 3 meV lower. r²SCAN was also searched again with its final run's settings, from parallel and mixed moments, and the lowest settled state is taken if it's over 3 meV lower, in that method alone and with no further relaxation. A gain of under 30 meV must also pass 3 meV on denser k-points, unless the first start too reaches that state there. Another magnetic order may be lower still. We also relaxed it once more from the start that gave r²SCAN's second state, but that didn't end clearly lower, so it isn't used.", "tests": "Our sums gave free electrons' exact conductance within 1% in one, two and three dimensions, but they can miscount at a node or a small gap, usually upwards, unless the mesh there is very fine. Several metals' bulk conductances are within about 1% of those that a second code, our DFT code, gave by another method, and CoSi's and CuAl2's within 3%. A finer mesh moved most tested bulks' by at most about 1%. In six wires, of Cu, Ru, Mo, NiAl, CoSi and NbAs, a cutoff of 600 eV, 5 Å more vacuum or denser k-points in the self-consistent run moved r²SCAN's conductance by at most 1.3%, its excess energy by 0.2% and its work function by 0.09 eV (2%). Two other settings matter more. ", "lab_check": "The conductance hasn't been checked against measurements. The work functions missed our check, on 24 clean faces of ten elements, in films of 1.5 nm or more, against Derry, Kern and Worth's recommended values (as arXiv:1902.07811 quotes them). On average r²SCAN's were 0.28 eV (5.9%) off, PBEsol's 0.20 eV (4.2%) and RPBE's 0.41 eV (8.7%), mostly too low, where our mark was 5%. Their changes between faces were 38 to 43% off, against a mark of 35%, though about 89% had the right sign.", "doubts": ["Some of these results are doubtful; see the notes after them."], "results": {"r²SCAN": {"ballistic_conductance_along": {"[001]": {"in_quanta_of_2e2_over_h": 2.36, "per_area_of_the_cross_section_per_fOhm_m2": 0.685, "the_bulk's_per_fOhm_m2": 0.417, "over_the_bulk's": 1.64, "quanta_with_the_chemical_potential_shifted_by_eV": {"-0.2": 3.0, "-0.1": 2.95, "+0.1": 1.61, "+0.2": 1.65}, "percent_in_the_up_spin": 79, "conductivity_over_the_bulk's_if_all_states_had_one_lifetime": 1.22}}, "density_of_states_at_the_chemical_potential_per_eV_and_atom_of_the_conductor": 0.895, "the_bulk's_density_of_states": 0.216, "work_function_eV": 4.23, "excess_energy_eV_per_atom": 1.189, "excess_energy_per_nominal_surface_J_m2": 1.72, "moments_in_the_atoms'_spheres_muB": {"least": 0.0, "most": 0.4, "sum": 0.8}, "another_state_of_the_spins": {"from": "a start from the relaxation's moments, so the values above are from larger starting moments", "moments_muB": "none", "check": "With k-points that span 150 Å that start too ended in the lower state, to judge by its moments, so the lower state is taken.", "conductance_per_area_per_fOhm_m2": {"[001]": 0.588}}}, "PBEsol": {"lengths_scaled_by": 0.9942, "ballistic_conductance_along": {"[001]": {"in_quanta_of_2e2_over_h": 5.0, "per_area_of_the_cross_section_per_fOhm_m2": 1.47, "the_bulk's_per_fOhm_m2": 0.422, "over_the_bulk's": 3.48, "quanta_with_the_chemical_potential_shifted_by_eV": {"-0.2": 4.05, "-0.1": 4.96, "+0.1": 5.01, "+0.2": 5.14}, "conductivity_over_the_bulk's_if_all_states_had_one_lifetime": 2.78}}, "density_of_states_at_the_chemical_potential_per_eV_and_atom_of_the_conductor": 0.75, "the_bulk's_density_of_states": 0.227, "work_function_eV": 4.2, "excess_energy_eV_per_atom": 1.285, "excess_energy_per_nominal_surface_J_m2": 1.88, "moments_in_the_atoms'_spheres_muB": "none"}, "RPBE": {"lengths_scaled_by": 1.0101, "ballistic_conductance_along": {"[001]": {"in_quanta_of_2e2_over_h": 5.0, "per_area_of_the_cross_section_per_fOhm_m2": 1.42, "the_bulk's_per_fOhm_m2": 0.429, "over_the_bulk's": 3.31, "quanta_with_the_chemical_potential_shifted_by_eV": {"-0.2": 3.22, "-0.1": 4.92, "+0.1": 5.0, "+0.2": 4.94}, "conductivity_over_the_bulk's_if_all_states_had_one_lifetime": 2.57}}, "density_of_states_at_the_chemical_potential_per_eV_and_atom_of_the_conductor": 0.8, "the_bulk's_density_of_states": 0.244, "work_function_eV": 4.07, "excess_energy_eV_per_atom": 1.029, "excess_energy_per_nominal_surface_J_m2": 1.46, "moments_in_the_atoms'_spheres_muB": "none"}, "PBEsol+SOC": {"lengths_scaled_by": 0.9942, "ballistic_conductance_along": {"[001]": {"in_quanta_of_2e2_over_h": 4.31, "per_area_of_the_cross_section_per_fOhm_m2": 1.27, "the_bulk's_per_fOhm_m2": 0.416, "over_the_bulk's": 3.05, "quanta_with_the_chemical_potential_shifted_by_eV": {"-0.2": 3.65, "-0.1": 4.36, "+0.1": 3.92, "+0.2": 5.21}, "conductivity_over_the_bulk's_if_all_states_had_one_lifetime": 2.18}}, "density_of_states_at_the_chemical_potential_per_eV_and_atom_of_the_conductor": 0.779, "the_bulk's_density_of_states": 0.231}}, "agreement_on_the_conductance_per_area": {"[001]": {"range_across_methods_as_percent_of_their_mean": 65, "it_is": "above the bulk's in every method"}}, "inside_the_wire": {"about": "In r²SCAN. The shares of the conductance along [001] weigh each state by its projections on the atoms' spheres, which favour d orbitals.", "a_bond_joins_atoms_of_the_ideal_cut_within_A": 3.23, "percent_of_the_bulk's_bonds_lost": 38, "mean_change_in_a_bond's_length_percent": -1.1, "widest_distance_across_between_nuclei_A": 4.2, "percent_of_atoms_that_lost_a_bond": 100, "percent_of_the_conductance_on_those": 100}, "structure_in_r²SCAN": {"repeat_A": [[3.6376, 0.0, 0.0]], "currents'_directions": {"[001]": [1.0, 0.0, 0.0]}, "atoms_A": [["Hf", 2.728, 3.75, 7.75], ["Hf", 0.909, 3.75, 5.241], ["Si", 0.909, 5.699, 7.257], ["Si", 0.909, 1.8, 7.257], ["Si", 2.728, 5.7, 5.733], ["Si", 2.728, 1.801, 5.733]], "their_moments_muB": [0.4, 0.4, 0.0, 0.0, 0.0, 0.0]}, "notes_on_the_results": {"doubts": ["It has moments in r²SCAN, unlike the bulk in these runs. r²SCAN tends to overestimate a metal's moments, so they may be too large or spurious.", "The largest moment in r²SCAN was 0.40 μB in the relaxation, and 0.02 μB in a final run from those moments, with a narrower smearing and fewer k-points, so the moments are unsure.", "The methods differ by over half on the largest moment, which is part of their spread.", "In r²SCAN two starts ended in different states of the spins. ", "In RPBE a start from larger moments didn't settle or gave no result."]}, "run_times": ["r²SCAN relaxation of a bulk crystal, in VASP, 2 runs (6 atoms): 126 to 372 s each on 16 vCPUs (AMD EPYC, Intel Xeon).", "r²SCAN bands of a bulk crystal, in VASP (6 atoms): 3,902 s on 32 vCPUs (Intel Xeon).", "PBEsol relaxation of a bulk crystal, in VASP, 2 runs (6 atoms): 68 to 197 s each on 16 vCPUs (Intel Xeon).", "PBEsol bands of a bulk crystal, in VASP (6 atoms): 1,772 s on 32 vCPUs (Intel Xeon).", "RPBE relaxation of a bulk crystal, in VASP, 2 runs (6 atoms): 61 to 312 s each on 16 vCPUs (AMD EPYC).", "RPBE bands of a bulk crystal, in VASP (6 atoms): 1,816 s on 32 vCPUs (AMD EPYC).", "PBEsol bands with spin–orbit coupling of a bulk crystal, in VASP (6 atoms): 18,335 s on 32 vCPUs (AMD EPYC).", "PBEsol relaxation of a wire, in VASP, 2 runs (6 atoms): 35 to 63 s each on 16 vCPUs (AMD EPYC, Intel Xeon).", "r²SCAN relaxation of a wire, in VASP, 2 runs (6 atoms): 60 to 302 s each on 16 vCPUs (AMD EPYC).", "r²SCAN single point of a wire, in VASP, 7 runs (6 atoms): 98 to 297 s each on 16 vCPUs (AMD EPYC, Intel Xeon).", "r²SCAN bands of a wire, in VASP, 2 runs (6 atoms): 563 to 870 s each on 16 vCPUs (AMD EPYC).", "r²SCAN single point of a bulk crystal, in VASP (6 atoms): 480 s on 16 vCPUs (AMD EPYC).", "PBEsol bands of a wire, in VASP (6 atoms): 307 s on 16 vCPUs (Intel Xeon).", "PBEsol single point of a wire, in VASP (6 atoms): 108 s on 16 vCPUs (AMD EPYC).", "PBEsol single point of a bulk crystal, in VASP (6 atoms): 273 s on 16 vCPUs (AMD EPYC).", "RPBE bands of a wire, in VASP (6 atoms): 434 s on 16 vCPUs (AMD EPYC).", "RPBE single point of a wire, in VASP (6 atoms): 200 s on 16 vCPUs (Intel Xeon).", "RPBE single point of a bulk crystal, in VASP (6 atoms): 220 s on 16 vCPUs (Intel Xeon).", "PBEsol bands with spin–orbit coupling of a wire, in VASP (6 atoms): 546 s on 16 vCPUs (Intel Xeon).", "r²SCAN relaxation and then bands of a wire, in VASP (6 atoms): 734 s on 16 vCPUs (AMD EPYC)."]}